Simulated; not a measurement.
{"material": "amorphous Ge₄₃Si₂₀Se₃₇", "family": "selector and phase-change alloys", "design": {"base": "Ge", "second": "Si", "second_percent": 20, "third": "Se", "third_percent": 37, "fourth": null, "fourth_percent": 0}, "nominal_atomic_percent": {"Ge": 43.0, "Se": 37.0, "Si": 20.0}, "method": "A learned potential (a NEP) cooled 6 melts of about 100 atoms (starting temperature 1200 K) at 0.7 K/ps, under 0.3 GPa, and another, PET-MAD, annealed them. r²SCAN+rVV10 then relaxed each glass's atoms and volume at 0 K. The melts were cooled under a load, which was chosen to bring six trial glasses near their measured densities. So fast a quench leaves more disorder than a real glass has, and the composition may really crystallise or unmix. The cells were relaxed in r²SCAN+rVV10 at one k-point, without spin, first by VASP and then more tightly by our DFT code, which moved a cell's atoms by up to 0.06 Å. The density, the neighbours, the spectrum and HSE06's levels are our DFT code's, of the cells as it left them. The moduli, the formation energy and any dielectric constant are VASP's, of the cells as VASP had left them. A cell counts as relaxed if no force is over 0.15 eV/Å. A learned potential proposes how the ions follow a strain or a field, and directions in which it slides are pinned. That can leave one cell's modulus a fifth too high. The moduli are Voigt's averages, an upper bound. Neighbours are counted within 0.4 Å of the sum of their covalent radii but not across four-membered rings, and their means are over the atoms. The mean bond length averages each kind of bond's median. The formation energy is from the elements' crystals and molecules, whose runs had their own cutoff and k-meshes, with no correction. The electrons' responses are plain r²SCAN's. The spectrum is our DFT code's, of independent electrons on a 2×2×2 mesh, with the empty bands raised by HSE06's shift. Tauc's line is fitted where α is 100,000 to 400,000 per cm. The index is at 1550 nm, from that spectrum alone. The index leaves out the defects' absorption, below the Tauc gap or under 0.25 eV in r²SCAN. From that cut up to the foot of the range of Tauc's fit, or to 0.2 eV above the cut if that is higher, ε₂ is capped by a curve of Tauc's form, (1 − cut/E)², which is scaled to meet the spectrum there, so that ε₂ falls to zero with no step. That shape is a choice. The index's standard error holds the cut and the cap still. A nearly gapless cell's index can be a fifth from the others'. The gap between a cell's HSE06 levels is left out where its gap at Γ in r²SCAN+rVV10 is under 0.25 eV, as such a cell may have a lower state with spin. In plain r²SCAN the mean gap of the cells whose HSE06 gaps are given is 0.56 eV at Γ, but 0.43 eV on the spectrum's mesh, so a gap at Γ can overstate a cell's band gap.", "check_against_measurements": {"summary": "Against measurements on chalcogenide films and glasses, this method's mean error, and its root-mean-square error in a change, were: density 3% low and 4% (32 cases, and 1 with no value); Young's modulus 14% low and 20% (32 cases); index 7% high and 11% (18 cases); dielectric constant κ 4% high and 24% (8 cases, and 2 with no value); Tauc gap 22% low and 29% (27 cases). Over amorphous materials of all sorts, they were 1% high and 2% for 50 bond lengths, and 1% high and 13% for 53 coordination numbers. Between like materials the Tauc gap did no better than predicting no change. There were too few cases to judge dielectric constant κ. No formation energy or thermal conductivity was compared. The check didn't have the cap on the spectrum, or our DFT code's relaxation, spectra and levels, so the errors with those are untested.", "properties": {"density": {"bar": "met", "least_change_taken_as_resolved": "10%"}, "Young's modulus": {"bar": "missed, with an error in a change of 20%, against a bar of 13% and 44% for predicting no change", "least_change_taken_as_resolved": "22%"}, "refractive index": {"bar": "missed, with an error in a change of 11%, against a bar of 3.5% and 22% for predicting no change", "least_change_taken_as_resolved": "13%"}, "mean bond length": {"bar": "missed, with an error in a change of 2.7% among films, against a bar of 2% and 22% for predicting no change", "least_change_taken_as_resolved": "4%"}, "mean coordination number": {"bar": "missed, with an error in a change of 13% (15% among films), against a bar of 10% and 69% for predicting no change", "least_change_taken_as_resolved": "17%"}}, "failed": {"Tauc gap, between like materials": "an error in a change of 29%, against a bar of 9% and 24% for predicting no change"}}, "density_g_per_cm3": {"mean": 4.292, "standard_error": 0.026, "cells": 6}, "youngs_modulus_gpa": null, "refractive_index": {"mean": 3.409, "standard_error": 0.037, "cells": 6}, "static_dielectric_constant": {"mean": 14.258, "standard_error": 0.144, "cells": 3}, "tauc_gap_ev": {"mean": 0.888, "standard_error": 0.05, "cells": 6}, "mean_coordination": {"mean": 3.267, "standard_error": 0.008, "cells": 6}, "mean_bond_length_angstrom": {"mean": 2.414, "standard_error": 0.002, "cells": 6}, "formation_energy_ev_per_atom": {"mean": -0.071, "standard_error": 0.003, "cells": 6}, "reuss_lower_bound_on_youngs_modulus_gpa": null, "neighbours": {"Ge": {"Ge": {"number": 2.333, "median_distance_angstrom": 2.486}, "Se": {"number": 0.95, "median_distance_angstrom": 2.452}, "Si": {"number": 0.585, "median_distance_angstrom": 2.409}}, "Se": {"Ge": {"number": 1.104, "median_distance_angstrom": 2.452}, "Si": {"number": 1.068, "median_distance_angstrom": 2.297}}, "Si": {"Ge": {"number": 1.258, "median_distance_angstrom": 2.409}, "Se": {"number": 1.975, "median_distance_angstrom": 2.297}, "Si": {"number": 0.767, "median_distance_angstrom": 2.355}}}, "spectrum": {"note": "Near and below the gap it includes the defect states that so fast a quench leaves. There one cell's transition can dominate, and so coarse a mesh can exaggerate it. Points that those lowest transitions dominate are left out.", "photon_energy_ev": [0.9, 1.4, 1.9, 2.4, 2.9, 3.4, 3.9], "epsilon_2": [2.122, 3.282, 5.481, 7.445, 9.033, 10.633, 11.855]}, "each_cells_hse06_gap_between_levels_at_gamma_ev": [0.696, null, 0.987, 1.065, 0.666, 0.784], "hse06_shift_of_the_spectrum_ev": 0.341, "each_cells_refractive_index": [3.459, 3.472, 3.398, 3.278, 3.514, 3.327], "notes_on_the_results": {"why_null": "Values of youngs_modulus_gpa and reuss_lower_bound_on_youngs_modulus_gpa that aren't known to be sound are left out.", "remarks": ["Cell 2 gave no response to a field. As VASP had left it, its gap in r²SCAN is under 0.25 eV, which is too narrow for a finite field.", "HSE06's highest filled and lowest empty levels at Γ may be a defect's.", "HSE06's shift is how much further apart it puts the six levels on each side of the gap, on average, than r²SCAN does.", "Tauc's line is fitted to the cells' mean r²SCAN spectrum of independent electrons, raised by HSE06's shift, where α is 100,000 to 400,000 cm⁻¹.", "The cells that have a spectrum have a mean density of 4.292 g/cm³.", "The index depends on the place and the shape of its cut. With a linear ramp from 0.2 eV below the cut to 0.2 eV above it, in place of the cap, it would be 3.559."]}, "run_times": ["melt and quench on a learned NEP in LAMMPS, and an anneal on PET-MAD-S 1.6, 6 runs (100 atoms): 1,031 to 1,481 s each on 4 vCPUs (AMD EPYC, Intel Xeon).", "r²SCAN+rVV10 relaxation in our DFT code, 6 runs (100 atoms): 42 to 96 s each on 8 vCPUs (AMD EPYC, Intel Xeon).", "r²SCAN optical spectrum and HSE06 levels in our DFT code, 6 runs (100 atoms): 97 to 294 s each on 16 vCPUs (AMD EPYC, Intel Xeon)."]}